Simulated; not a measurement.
{"material": "amorphous HfSiO₄ on Si₃Ge", "family": "amorphous insulators on silicon, germanium and other cubic channels", "design": {"channel": "Si3Ge", "host": "Si", "guest": "Hf", "share": 0.5, "nitrogen": 0}, "what": "one cell of amorphous HfSiO₄", "formula": "Hf18O72Si18", "method": "Quenched from the melt with the learned potential PET-MAD, which also gave the vibrations, and relaxed with its cell in r²SCAN (our DFT code). The gap with vibrations is from one snapshot, so its difference from the gap at rest is noisy. A gap is at Γ. It passes over one filled level for every 20 anions, and up to as many empty ones that are spread over fewer than ten atoms. The optical permittivity is from r²SCAN in VASP.", "check_against_measurements": {"summary": "This method failed its check, against internal photoemission from one group on 12 channels and photoemission from seven groups on silicon. Between channels, a change in the insulator's conduction edge over the channel's valence edge was 0.68 eV off (root mean square), where 0.5 was allowed and predicting no change gives 0.70. A change of insulator was 0.69 eV off for electrons, against 0.64, and 0.87 for holes, against 0.92. Without silica, both were about twice as far off as predicting no change. Against internal photoemission, the conduction edges of insulators other than silica lay 0.5 eV too low on silicon, on average, and 0.5 eV too high on germanium. Barriers for holes were 0.7 eV too high on average, and Al₂O₃'s and HfO₂'s on silicon 0.9 to 2.3 eV too high. Nine of the alloy channels weren't compared, SiGe among them. The channel's gap, which the barrier for electrons subtracts, is unchecked, as are the density, the permittivity and the bonds.", "properties": {}}, "caveats": ["By our own rule, a cell is partly crystallised if its cations' strongest Bragg peak is over half a perfect crystal's. Glassy ones have 0.15 to 0.4 of it, and some lie between.", "The hybrid's gaps of these glasses can miss those of real films by about 2 eV either way. Silica's is 9.9 eV against a measured 8.9 (Afanas'ev and Stesmans, 2000)."], "quench_ps": 13.8, "partly_crystallised": false, "density_g_cm3": 5.346, "optical_permittivity_zz": 2.984, "gap_ev": {"r2scan": 4.595, "hse06": 5.737, "dielectric_dependent_pbe0": 7.352, "dielectric_dependent_pbe0_with_vibrations": 7.455}, "cations": {"Hf": {"anions_around": 5.722, "median_bond_angstrom": 2.074}, "Si": {"anions_around": 4.0, "median_bond_angstrom": 1.624}}, "largest_force_left_ev_angstrom": 0.027, "structure_from_learned_potential": {"lattice_angstrom": [[11.556, 0.0, 0.0], [0.0, 11.556, 0.0], [0.0, 0.0, 11.556]], "sites_fractional": [["O", 0.2681, 0.1449, 0.0399], ["O", 0.9232, 0.7431, 0.0287], ["Hf", 0.9697, 0.0199, 0.8118], ["O", 0.0111, 0.7874, 0.2601], ["O", 0.0038, 0.4538, 0.6683], ["O", 0.3468, 0.5648, 0.9101], ["O", 0.0762, 0.0686, 0.1373], ["O", 0.7297, 0.7014, 0.9199], ["O", 0.4205, 0.2662, 0.5832], ["Si", 0.7708, 0.176, 0.6788], ["O", 0.0254, 0.273, 0.46], ["Si", 0.9436, 0.8254, 0.3756], ["O", 0.4169, 0.5929, 0.688], ["O", 0.9259, 0.685, 0.8058], ["O", 0.4715, 0.0597, 0.4469], ["O", 0.8514, 0.7222, 0.4022], ["O", 0.9274, 0.1612, 0.278], ["O", 0.5234, 0.2839, 0.8795], ["Si", 0.6145, 0.4555, 0.3826], ["O", 0.8283, 0.0579, 0.7127], ["O", 0.3267, 0.1902, 0.7854], ["O", 0.7665, 0.2704, 0.7893], ["Si", 0.5558, 0.569, 0.6924], ["Hf", 0.0216, 0.2941, 0.6394], ["Si", 0.3207, 0.2807, 0.6804], ["Hf", 0.7166, 0.9967, 0.9688], ["O", 0.0229, 0.5139, 0.179], ["O", 0.983, 0.2761, 0.0791], ["Si", 0.1162, 0.9355, 0.553], ["O", 0.7067, 0.5534, 0.4198], ["Si", 0.7532, 0.6526, 0.3291], ["Si", 0.8586, 0.7545, 0.9074], ["Si", 0.1734, 0.0356, 0.0408], ["Hf", 0.7555, 0.4344, 0.1589], ["Hf", 0.6421, 0.3856, 0.8385], ["O", 0.483, 0.482, 0.4282], ["O", 0.6657, 0.8681, 0.0647], ["O", 0.1934, 0.6039, 0.7452], ["O", 0.3064, 0.4069, 0.7413], ["Hf", 0.2854, 0.7571, 0.4474], ["O", 0.1061, 0.0157, 0.9215], ["O", 0.8556, 0.1068, 0.9545], ["Si", 0.5024, 0.907, 0.8234], ["Hf", 0.5583, 0.1997, 0.5036], ["O", 0.5431, 0.6143, 0.0449], ["O", 0.4777, 0.8895, 0.6878], ["O", 0.8521, 0.2506, 0.5873], ["Hf", 0.8895, 0.273, 0.922], ["Hf", 0.8499, 0.2542, 0.399], ["O", 0.5334, 0.1696, 0.27], ["Hf", 0.035, 0.6768, 0.1328], ["O", 0.9936, 0.2017, 0.7876], ["O", 0.0891, 0.5846, 0.9736], ["Hf", 0.5711, 0.8476, 0.2021], ["O", 0.2364, 0.9177, 0.0851], ["O", 0.1463, 0.0527, 0.4771], ["O", 0.6273, 0.9711, 0.8324], ["O", 0.6188, 0.6745, 0.63], ["Si", 0.3153, 0.5436, 0.774], ["Si", 0.5943, 0.675, 0.9297], ["O", 0.4524, 0.265, 0.0949], ["O", 0.2973, 0.3542, 0.3702], ["O", 0.0387, 0.8419, 0.4778], ["O", 0.5805, 0.0991, 0.0384], ["O", 0.6087, 0.451, 0.2428], ["O", 0.0538, 0.9702, 0.6724], ["Si", 0.3565, 0.4842, 0.3676], ["Hf", 0.3099, 0.3005, 0.1907], ["O", 0.6952, 0.2662, 0.1348], ["O", 0.0072, 0.4028, 0.8925], ["O", 0.6407, 0.732, 0.3038], ["O", 0.4486, 0.7816, 0.4465], ["O", 0.4107, 0.7599, 0.1444], ["Si", 0.0247, 0.1878, 0.1855], ["O", 0.7318, 0.1232, 0.4264], ["Hf", 0.3706, 0.5923, 0.0771], ["Hf", 0.5641, 0.8209, 0.5611], ["O", 0.2173, 0.6938, 0.1258], ["Hf", 0.0854, 0.4287, 0.0496], ["O", 0.4132, 0.989, 0.8915], ["Hf", 0.4114, 0.1554, 0.9304], ["O", 0.7988, 0.6, 0.2071], ["O", 0.5862, 0.5653, 0.8359], ["O", 0.2519, 0.4057, 0.066], ["O", 0.8424, 0.3806, 0.2909], ["Si", 0.5751, 0.2017, 0.137], ["O", 0.873, 0.9464, 0.3697], ["O", 0.6554, 0.3312, 0.4362], ["Si", 0.7404, 0.9855, 0.3938], ["O", 0.6898, 0.9153, 0.5038], ["O", 0.6029, 0.4387, 0.6744], ["O", 0.1347, 0.2611, 0.2423], ["O", 0.5118, 0.7778, 0.8833], ["O", 0.2492, 0.8335, 0.3032], ["O", 0.3129, 0.1442, 0.3016], ["O", 0.2324, 0.8595, 0.5714], ["Hf", 0.1847, 0.2087, 0.4242], ["O", 0.1987, 0.263, 0.6017], ["O", 0.3719, 0.4869, 0.2241], ["Hf", 0.0397, 0.5593, 0.8038], ["O", 0.6369, 0.1649, 0.6451], ["O", 0.7697, 0.4055, 0.97], ["O", 0.4357, 0.9603, 0.232], ["Si", 0.2819, 0.8174, 0.1694], ["O", 0.2777, 0.5854, 0.419], ["O", 0.6641, 0.968, 0.2798], ["Si", 0.4357, 0.0719, 0.3123], ["O", 0.8544, 0.8938, 0.8823]]}, "structure_after_r2scan": {"lattice_angstrom": [[11.259, -0.183, 0.417], [-0.183, 11.829, 0.103], [0.417, 0.103, 11.377]], "sites_fractional": [["O", 0.2865, 0.1303, 0.0363], ["O", 0.919, 0.7377, 0.0209], ["Hf", 0.98, 0.0305, 0.8208], ["O", 0.0025, 0.7807, 0.2511], ["O", 0.9941, 0.4589, 0.6577], ["O", 0.3366, 0.5682, 0.9004], ["O", 0.0835, 0.0644, 0.1419], ["O", 0.7135, 0.732, 0.9308], ["O", 0.4218, 0.2839, 0.5893], ["Si", 0.7584, 0.1742, 0.7057], ["O", 0.026, 0.2715, 0.4646], ["Si", 0.9344, 0.8317, 0.3666], ["O", 0.4263, 0.5777, 0.6758], ["O", 0.9123, 0.6809, 0.799], ["O", 0.4686, 0.0809, 0.45], ["O", 0.8305, 0.7356, 0.4065], ["O", 0.9299, 0.1631, 0.28], ["O", 0.5149, 0.3099, 0.8777], ["Si", 0.6213, 0.4471, 0.3808], ["O", 0.8139, 0.0651, 0.7554], ["O", 0.3193, 0.1952, 0.7881], ["O", 0.7583, 0.274, 0.8086], ["Si", 0.5704, 0.5723, 0.6769], ["Hf", 0.0131, 0.3005, 0.6452], ["Si", 0.3099, 0.2871, 0.6855], ["Hf", 0.7183, 0.9886, 0.9611], ["O", 0.9869, 0.4852, 0.1437], ["O", 0.0044, 0.267, 0.0707], ["Si", 0.1069, 0.9386, 0.5444], ["O", 0.7148, 0.5435, 0.4182], ["Si", 0.7513, 0.6513, 0.3306], ["Si", 0.8549, 0.7581, 0.9023], ["Si", 0.1834, 0.0263, 0.0413], ["Hf", 0.7885, 0.4395, 0.1559], ["Hf", 0.6481, 0.4064, 0.8428], ["O", 0.4869, 0.4799, 0.4275], ["O", 0.6545, 0.9012, 0.1007], ["O", 0.1936, 0.606, 0.7276], ["O", 0.2828, 0.4078, 0.747], ["Hf", 0.284, 0.7521, 0.4541], ["O", 0.1177, 0.0128, 0.9214], ["O", 0.8596, 0.1016, 0.9715], ["Si", 0.4982, 0.8976, 0.8133], ["Hf", 0.559, 0.1999, 0.5256], ["O", 0.5306, 0.6067, 0.0347], ["O", 0.4805, 0.8743, 0.6759], ["O", 0.8434, 0.2414, 0.6006], ["Hf", 0.8766, 0.2676, 0.9412], ["Hf", 0.8526, 0.2502, 0.4063], ["O", 0.5725, 0.1431, 0.2438], ["Hf", 0.0049, 0.6595, 0.1312], ["O", 0.9924, 0.2049, 0.7953], ["O", 0.0851, 0.5835, 0.9598], ["Hf", 0.549, 0.8399, 0.2316], ["O", 0.2337, 0.9065, 0.0877], ["O", 0.1511, 0.0519, 0.4654], ["O", 0.6317, 0.9393, 0.8312], ["O", 0.6259, 0.6781, 0.6015], ["Si", 0.3111, 0.543, 0.7651], ["Si", 0.581, 0.6818, 0.9218], ["O", 0.4766, 0.2772, 0.1065], ["O", 0.2938, 0.3612, 0.3774], ["O", 0.0193, 0.856, 0.4723], ["O", 0.5915, 0.1167, 0.0034], ["O", 0.629, 0.4426, 0.2383], ["O", 0.0437, 0.9818, 0.6662], ["Si", 0.3584, 0.4878, 0.3741], ["Hf", 0.3253, 0.3171, 0.1942], ["O", 0.7299, 0.2661, 0.0997], ["O", 0.0053, 0.3989, 0.8786], ["O", 0.6339, 0.7065, 0.2882], ["O", 0.4504, 0.7864, 0.4304], ["O", 0.4005, 0.7552, 0.1504], ["Si", 0.037, 0.1847, 0.1834], ["O", 0.7284, 0.1181, 0.4345], ["Hf", 0.3556, 0.5884, 0.0716], ["Hf", 0.5801, 0.8259, 0.5404], ["O", 0.199, 0.6822, 0.1271], ["Hf", 0.0943, 0.4262, 0.0212], ["O", 0.4156, 0.9945, 0.869], ["Hf", 0.4223, 0.1552, 0.9148], ["O", 0.8273, 0.6068, 0.2127], ["O", 0.5983, 0.5847, 0.82], ["O", 0.2619, 0.417, 0.0673], ["O", 0.8458, 0.3722, 0.2962], ["Si", 0.5985, 0.2044, 0.1151], ["O", 0.865, 0.9489, 0.3472], ["O", 0.6534, 0.3253, 0.4392], ["Si", 0.7435, 0.982, 0.4218], ["O", 0.7254, 0.9239, 0.5517], ["O", 0.6276, 0.4486, 0.6704], ["O", 0.1472, 0.2543, 0.2423], ["O", 0.4863, 0.7737, 0.8854], ["O", 0.2319, 0.8139, 0.3101], ["O", 0.3387, 0.1672, 0.2987], ["O", 0.2159, 0.8575, 0.5688], ["Hf", 0.1893, 0.2098, 0.4248], ["O", 0.193, 0.2605, 0.6057], ["O", 0.376, 0.4947, 0.2278], ["Hf", 0.0304, 0.5607, 0.7915], ["O", 0.6221, 0.1583, 0.6743], ["O", 0.7775, 0.4313, 0.9669], ["O", 0.4279, 0.9635, 0.2501], ["Si", 0.264, 0.8022, 0.1713], ["O", 0.2788, 0.5835, 0.4323], ["O", 0.6295, 0.9217, 0.3653], ["Si", 0.4504, 0.0818, 0.3095], ["O", 0.8676, 0.8944, 0.8837]]}, "run_times": ["r²SCAN and HSE06 on the channel's crystal in our DFT code (8 atoms): 120 s on 16 vCPUs (Intel Xeon).", "melt, quench and vibrations of the glass with PET-MAD, 6 runs (108 atoms): 848 to 2,033 s each on 4 vCPUs (AMD EPYC, Intel Xeon).", "r²SCAN relaxation of the glass in our DFT code, 6 runs (108 atoms): 125 to 521 s each on 16 vCPUs (AMD EPYC, Intel Xeon).", "levels of the glass in our DFT code, once with HSE06 and twice with dielectric-dependent PBE0, 6 runs (108 atoms): 339 to 556 s each on 16 vCPUs (AMD EPYC).", "melt and quench of the insulator on the channel with PET-MAD, 10 runs (224 atoms): 1,033 to 1,814 s each on 16 vCPUs (AMD EPYC).", "r²SCAN relaxation of the stack in our DFT code, 10 runs (224 atoms): 149 to 433 s each on 16 vCPUs (AMD EPYC, Intel Xeon)."]}